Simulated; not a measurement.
{"formula": "La4RhPt2", "space_group": "C2/m", "property": "Bader charges", "method": {"name": "r²SCAN, with Bader's analysis of the density", "program": "our DFT code", "known_error": "In our tests on over 100 crystals, our DFT code's and VASP's mean charges of an element differed by 0.01 e in the median, and by about 0.3 e at most, in perchlorates, where our DFT code's match a calculation with all the electrons."}, "notes": ["Sites are numbered by element in the order of the structure's list, and are given only where an element's atoms differ by 0.05 e or more.", "A Bader charge is not an oxidation state: in a salt it's usually smaller, and in an alloy it also counts how the atoms share the space.", "Our own script averages the atoms' charges, and gives any maximum of the density on a bond between two like atoms of a non-metal or metalloid to those atoms.", "Electrons between the atoms, as in an electride, count as an atom's unless the density has a maximum there.", "The values leave out spin–orbit coupling."], "structure": {"cell": {"a": 14.695, "b": 4.376, "c": 7.193, "beta": 117.55}, "sites": [["La", "4i", 0.1411, 0, 0.7876], ["La", "4i", 0.3924, 0, 0.7102], ["Rh", "2a", 0, 0, 0], ["Pt", "4i", 0.2313, 0, 0.2429]], "relaxed_in": "r²SCAN", "starting_structure": "a calculated one from the Alexandria database"}, "values": {"mean_charges_e": {"La": 1.23, "Rh": -1.48, "Pt": -1.72}, "charges_of_unlike_sites_e": {"La1": 1.18, "La2": 1.28}, "mean_basin_volumes_Å3": {"La": 27.7, "Rh": 29.7, "Pt": 32.3}}, "ground_state": {"method": "r²SCAN", "program": "our DFT code", "energy_above_hull_meV_per_atom": 53, "magnetic_order": "none"}, "run_times": {"this_property": ["Our DFT code, r²SCAN single point with Bader charges (7 atoms, 480 k-points): 13 s on 16 vCPUs (AMD EPYC)."]}}